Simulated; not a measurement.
{"formula": "Li4FeNbO6", "space_group": "C2", "property": "band gap", "method": {"name": "HSE06, without phonons or spin–orbit coupling", "program": "dft", "known_error": "In our tests on 44 magnetic insulators of 3d metals, HSE06 missed the measured gap, mostly an edge of absorption, by 0.7 eV on average, and was usually too wide."}, "notes": ["Whether the gap is direct is judged in the zone of the magnetic cell, which is twice as large as the crystal's primitive cell and folds its bands.", "Excitations within a partly filled d shell can absorb light far below this gap.", "The remaining notes are on the crystal's structure and ground state.", "r²SCAN+U can choose the wrong magnetic order, or give one to a crystal that really has none."], "structure": {"cell": {"a": 5.153, "b": 8.897, "c": 5.128, "beta": 109.81}, "sites": [["Li", "2a", 0, 0, 0], ["Li", "2a", 0, 0.3173, 0], ["Li", "2a", 0, 0.6701, 0], ["Li", "2b", 0, 0.1605, 0.5], ["Fe", "2b", 0, 0.8288, 0.5], ["Nb", "2b", 0, 0.494, 0.5], ["O", "4c", 0.2257, 0.6587, 0.7358], ["O", "4c", 0.2424, 0.4867, 0.2703], ["O", "4c", 0.2501, 0.8386, 0.2673]], "relaxed_in": "r²SCAN+U (U = 2.5 eV on Fe)", "starting_structure": "a calculated one from the Open Quantum Materials Database"}, "values": {"band_gap_eV": 3.77, "gap_type": "indirect", "least_direct_gap_eV": 3.83, "sizes_of_the_largest_moments_within_atomic_spheres_μB": {"Fe": 4.02, "O": 0.12}}, "ground_state": {"method": "r²SCAN+U", "program": "dft", "energy_above_hull_meV_per_atom": 27, "band_gap_eV": 2.73, "magnetic_order": "antiferromagnetic"}, "run_times": {"this_property": ["HSE06 single point with band energies (24 atoms, 32 k-points, bands at 5 k-points, spin-polarised): 90 s on 16 vCPUs (Intel Xeon)."]}}